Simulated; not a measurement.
{"formula": "KF", "space_group": "Fm-3m", "property": "the gap in a hybrid whose share of exact exchange follows the crystal's screening", "method": {"name": "a dielectric-dependent hybrid, starting from the crystal as relaxed in r²SCAN", "program": "dft", "run_in": "DD-r²SCANH", "in_general": "DD-r²SCANH is r²SCAN with a share 1/ε∞ of exact exchange at every range. Elements beyond Ni bring spin–orbit coupling, except beside some lanthanides. Zero-point motion, narrowing wide gaps by up to 1 eV, is omitted. Allowing for both, over 39 solids (Riemelmoser et al., 2026, Nat. Commun. 17, 8323) its mean error was 0.1 eV for gaps under 4.5 eV and 0.4 above. HSE06 rivals it only below 2 eV. The DFT code gives the permittivity and the levels, and our own scripts find the band edges among them.", "caveats": ["This hybrid has no fitted number, but its authors chose r²SCAN as its base by agreement with measured band gaps, and this crystal may have been among those compared."]}, "notes": ["The DFT code calculated the crystal as relaxed in r²SCAN, with no atom moved, in the dielectric-dependent hybrid DD-r²SCANH, which here is r²SCAN with 51.7% exact exchange at every range.", "That share is the inverse of the electronic permittivity, which by perturbation theory in r²SCAN is 1.94."], "values": {"band_gap_by_DD-r²SCANH_in_eV": 12.16, "excess_of_the_least_direct_gap_over_the_band_gap_by_DD-r²SCANH_in_eV": 0, "electronic_permittivity_by_r²SCAN": 1.94}, "structure": {"cell": {"a": 5.318}, "sites": [["K", "4a", 0, 0, 0], ["F", "4b", 0.5, 0.5, 0.5]], "relaxed_in": "r²SCAN", "starting_structure": "a measured one from the Crystallography Open Database"}, "notes_on_the_results": {"notes": ["Band gap in DD-r²SCANH, without spin–orbit coupling: 12.16 eV, direct, at Γ.", "DD-r²SCANH tends to overestimate gaps over 10 eV. In four solids to which it gives 13 to 23 eV, it lies 0.2 to 1.7 eV above the measured gaps, or 0.2 to 1.5 with zero-point motion allowed for (Riemelmoser et al., 2026, Nat. Commun. 17, 8323)."]}, "run_times": {"this_calculation": ["r²SCAN DFPT permittivity and Born charges with their ground state (2 atoms, 6×6×6 k-mesh): 3 s on 4 vCPUs (Intel Xeon).", "r²SCAN-based global hybrid single point with band energies (2 atoms, 5×5×5 k-mesh, bands at 4 k-points): 3 s on 16 vCPUs (AMD EPYC).", "Together these used 60 vCPU-seconds."]}}